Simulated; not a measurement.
{"subject": "InP with Sn on 1.56% of the In sites (3.1×10²⁰ cm⁻³)", "series": ["Dopants on 1.56% of the In sites of InP (3.1×10²⁰ cm⁻³)", "Sn on In in InP"], "host": {"name": "InP", "space_group": "F-43m", "conventional_vectors_ang": {"a": [5.886, 0.0, 0.0], "b": [0.0, 5.886, 0.0], "c": [0.0, 0.0, 5.886]}, "about": "Its lattice was relaxed beforehand in our DFT code, with r²SCAN+rVV10.", "conduction_edge_at": "Γ", "valence_edge_at": "Γ"}, "cell": {"about": "One neutral dopant in a periodic cell with the undoped lattice, so the dopants form an ordered array, all of them substitutional, with no pairs, clusters or compensating defects. It doesn't show whether so much can be dissolved, or how much of it would be active in a real sample. In particular, one neutral dopant can't form a negative DX centre by taking another's electron.", "formula": "In63P64Sn", "nearest_dopants_apart_ang": 16.6, "vectors_ang": [[0.0, 11.771, 11.771], [11.771, 0.0, 11.771], [11.771, 11.771, 0.0]]}, "structure": {"method": "r²SCAN in VASP 6.6.1 (our patched build), on a k-mesh of 3×3×3, through Γ, with our own optimiser. PBEsol first relaxed 6 starts with no symmetry in a cell of 64 atoms: the dopant on its site, with its neighbours moved out or in, with a bond broken in either of two ways, and shaken. r²SCAN then relaxed the lowest few there, each with the symmetry that it nearly had, and the best once more with no symmetry and a bond stretched. The lowest, and up to three others that might be lower at this concentration, were then relaxed in this cell. A form with less symmetry is taken only if it's lower by about 0.03 eV. In r²SCAN, a dopant whose valence differs from the replaced atom's began with a moment, and unless one is given lost it, or was lower without it. A hybrid's own relaxation, which wasn't run, might trap a carrier that this leaves free.", "site": "In site, beside 4 P", "point_group": "-43m", "keeps_the_site's_symmetry": true, "dopant's_move_ang": 0.0, "bonds_ang": ["P 2.560", "P 2.560", "P 2.560", "P 2.560"], "the_replaced_atom's_bonds_ang": ["P 2.549", "P 2.549", "P 2.549", "P 2.549"], "atoms_near_the_dopant_ang": ["Sn 0.000 0.000 0.000", "P 1.478 -1.478 -1.478", "P -1.478 1.478 -1.478", "P -1.478 -1.478 1.478", "P 1.478 1.478 1.478", "In 2.956 2.956 -0.017", "In -2.956 -2.956 -0.017", "In 2.956 -0.017 2.956", "In 0.017 -2.956 2.956", "In -2.956 -0.017 -2.956", "In 0.017 2.956 -2.956", "In -0.017 2.956 2.956", "In -2.956 0.017 2.956", "In -2.956 2.956 0.017", "In -0.017 -2.956 -2.955", "In 2.956 0.017 -2.956", "In 2.956 -2.956 0.017"]}, "lattice_strain": {"no_result": "It's left out, as this cell's k-mesh is too coarse. "}, "bands": {"method": "Each method is a self-consistent run in VASP 6.6.1 (our patched build) on the structure above, with a Gaussian smearing of 0.08 eV and no spin–orbit coupling. Our own script unfolds its orbitals by projecting them on the host's Bloch states. A doped cell's band edge is where most of the weight of the host's edge state has gone, so the dopant's own states may lie in the gap beyond it. Where the dopant splits degenerate states, an edge or valley is the mean of those that fold onto one k-point of the cell. Changes are from the same cell with no dopant, and an edge's own shift is against the mean potential at the cores of the host's atoms beyond the dopant's neighbours. A share on an atom is that of the weight within all the atoms' spheres. Carriers count as free where over half of their orbital (or 35%, if that gives a whole number of them) lies on the host's few states nearest the edge, or nearly all on its nearest dozen, and the edge itself holds some. Two filled orbitals that share one such state evenly count as one. The plane waves reach 330 eV, with the PAW files In_d_GW, P_GW and Sn_d. The undoped host's Fermi surface for that many carriers comes from fine k-meshes of its primitive cell, in the same method, at 0 K, and gives the rigid bands' values. The unfolded band's shift and slope at 4 pairs of k-points then give the values with the dopant, and those with the same carriers in a uniform background in its place. Those points lie away from the array's Bragg planes, on HSE06's surface for the nearest of 0.5, 1, 2 or 3 carriers in the cell. An ordered array also slows an orbital just by mixing in the host's states that it folds nearby, as a random alloy wouldn't. So the slope is divided by that which the same mixture of up to 14 of the nearest would have in the rigid bands. The Fermi level and the edges keep the array's repulsion between those states, except among nearly level ones, whose mean is taken. The optical mass is ne²/ε₀ωp², with ωp unscreened, so a measured plasma edge lies lower by about √ε∞. It has no enhancement by phonons. None of these functionals has the carriers' dynamical screening, which narrows a real doped crystal's gap, and only the hybrid has part of their exchange. The absorption edge is the lowest vertical transition that the carriers don't block, whether or not it's allowed, with no excitons or band tails. The band that holds no carriers is taken to shift as its edge does.", "known_error": "The masses missed our check against measured plasma energies: for 10 pairs of host and dopant, HSE06's median error was 32%, and the meta-GGAs' 19 to 34%. In HSE06, Mo in In₂O₃ got no mass, and counts as a miss. P in Ge was within 1%, Sn in In₂O₃ about 10% too light, C in GaAs 45% too heavy, and Nb in SrTiO₃ 65% too light. Two labs' masses for Al in ZnO themselves differ by a factor of 1.8. The rise of the absorption edge, or of the Fermi level over the valence edge, missed our check: for 10 donors in oxides and GaN, HSE06's was always above the measured one, by a median of 0.24 eV, or 82%, and the meta-GGAs' by 0.23 to 0.29 eV. It had the right order in 39 of the 41 pairs of one lab's samples that differ by over 0.05 eV. The gap's narrowing by carriers missed our check: for Si in β-Ga₂O₃ and Zn in GaAs, HSE06 gave only about 12% of that inferred from measurements, and the meta-GGAs about 5%. Which of a dopant's carriers are bound, and its own levels, weren't checked against measurements, and one dopant in a cell can't be a mixture of charge states. Mo on 6.25% of In₂O₃'s In sites has no free electrons here in HSE06, though measured Mo-doped films have 2 to 5×10²⁰ cm⁻³. In our tests on F in ZnO and Al in Si, a cutoff of 620 eV with finer grids moved the meta-GGAs' change of gap, Fermi level and mass by at most 1%. For Al in 54 atoms of Si, a finer k-mesh moved HSE06's by 3%, 1% and under 1%. The array's shape matters. For 147 dopants in two shapes of cell, scaled to one concentration, r²SCAN's change of gap differed by a median of 0.012 eV (28% of it), and for one in ten by over 0.04 eV, or more than its own size. Between two shapes of cell, for 120 donors and acceptors in r²SCAN, the dopant's effect on the Fermi level differed by a median of 0.006 eV (2% of its depth), and for one in ten by over 0.04 eV (9%). Its effect on the mass differed by under 4% of the mass for nine in ten. ", "r²SCAN, a meta-GGA": {"k_mesh": "3×3×3, through Γ", "spin": "It was started with a moment, and lost it.", "outcome": "Each dopant gives 1 free electron to the host's conduction band, or 3.1×10²⁰ cm⁻³.", "gap_change_eV": -0.049, "conduction_edge": {"shift_eV": -0.068, "weight_kept_percent": 94, "on_the_dopant_percent": 2.8}, "valence_edge": {"shift_eV": -0.019, "weight_kept_percent": 99, "on_the_dopant_percent": 0.2}, "free_electrons": {"with_the_dopant": {"fermi_level_above_the_conduction_edge_eV": 0.852, "fermi_level_above_the_valence_edge_eV": 1.879, "absorption_edge's_rise_eV": 0.859, "optical_mass_in_electron_masses": 0.248, "unscreened_plasma_energy_eV": 1.31}, "undoped_in_a_uniform_background": {"gap_change_eV": -0.005, "fermi_level_above_the_conduction_edge_eV": 0.819, "absorption_edge's_rise_eV": 0.871, "optical_mass_in_electron_masses": 0.256, "unscreened_plasma_energy_eV": 1.28}, "undoped_with_rigid_bands": {"fermi_level_above_the_conduction_edge_eV": 0.819, "absorption_edge's_rise_eV": 0.876, "optical_mass_in_electron_masses": 0.256, "unscreened_plasma_energy_eV": 1.28, "states_at_the_fermi_level_per_eV_cm3": 2.4e+21}, "rigid_bands'_change_with_spin_orbit_coupling": {"fermi_level's_depth_eV": -0.002, "optical_mass_percent": 0}}, "band_at_the_fermi_surface": {"slope_over_the_undoped_band's": 1.03, "at_each_pair_of_k_points": [1.05, 1.04, 1.03], "with_only_the_seven_nearest_put_down_to_the_array": 1.03, "with_the_array's_own_slowing": 1.03, "weight_kept_percent": 95, "on_the_dopant_percent": 6.2, "mostly_in_its_shell": "s", "on_the_replaced_atom_when_undoped_percent": 1.0}, "notes": ["At some of the sampled k-points the unfolded band isn't well defined, and the values rest on the others.", "The dopant's effect on the Fermi level's depth is uncertain. Against the uniform background it's +0.03 eV by the sampled k-points, but -0.04 eV by the two cells' own k-meshes, of a depth of 0.85 eV.", "It may also have a state with a moment, as another method does. Their energies weren't compared."]}, "TASK, a meta-GGA made for band gaps": {"k_mesh": "3×3×3, through Γ", "spin": "It was started with a moment, and the array's moments are all parallel. An edge's level is the two spins' mean.", "outcome": "The dopant mixes so strongly with the host's conduction band that its electrons are neither clearly free nor clearly bound, so they are given no number, Fermi level or mass.", "conduction_edge": {"note": "It isn't well defined, since the dopant spreads its weight over levels that lie well apart.", "split_in_the_majority_spin_between": [{"shift_eV": -0.125, "weight_percent": 76}, {"shift_eV": 0.23, "weight_percent": 22}]}, "valence_edge": {"shift_eV": -0.016, "weight_kept_percent": 100, "on_the_dopant_percent": 0.2, "minority_spin_over_majority_eV": 0.002}}, "LAK, a meta-GGA made for gaps and bonding": {"k_mesh": "3×3×3, through Γ", "spin": "It was started with a moment, and lost it.", "outcome": "Each dopant gives 1 free electron to the host's conduction band, or 3.1×10²⁰ cm⁻³.", "gap_change_eV": -0.058, "conduction_edge": {"shift_eV": -0.077, "weight_kept_percent": 91, "on_the_dopant_percent": 4.2, "split_between": [{"shift_eV": -0.078, "weight_percent": 90}, {"shift_eV": 0.372, "weight_percent": 8}]}, "valence_edge": {"shift_eV": -0.018, "weight_kept_percent": 99, "on_the_dopant_percent": 0.2}, "free_electrons": {"undoped_in_a_uniform_background": {"gap_change_eV": -0.003, "fermi_level_above_the_conduction_edge_eV": 0.728, "absorption_edge's_rise_eV": 0.781, "optical_mass_in_electron_masses": 0.278, "unscreened_plasma_energy_eV": 1.23}, "undoped_with_rigid_bands": {"fermi_level_above_the_conduction_edge_eV": 0.729, "absorption_edge's_rise_eV": 0.785, "optical_mass_in_electron_masses": 0.278, "unscreened_plasma_energy_eV": 1.23, "states_at_the_fermi_level_per_eV_cm3": 2.4e+21}}, "notes": ["We couldn't follow the unfolded band at the sampled k-points, where the dopant mixes strongly with it or another band crosses it, so it's given no Fermi level or mass.", "It may also have a state with a moment, as another method does. Their energies weren't compared."]}, "no_result": {"HSE06": "It wasn't run in this cell."}}, "run_times": ["PBEsol relaxation of a doped cell in VASP, 6 runs (64 atoms): 156 to 530 s each on 8 vCPUs (AMD EPYC, Intel Xeon).", "r²SCAN relaxation of a doped cell in VASP, 5 runs (64 to 128 atoms): 984 to 10,932 s each on 32 vCPUs (AMD EPYC, Intel Xeon).", "r²SCAN bands of the doped cell in VASP, 2 runs (128 atoms): 3,041 to 8,703 s each on 32 vCPUs (AMD EPYC).", "r²SCAN bands of the undoped cell in VASP (128 atoms): 4,084 s on 32 vCPUs (AMD EPYC).", "r²SCAN bands of the undoped cell with carriers in a uniform background in VASP (128 atoms): 2,898 s on 32 vCPUs (AMD EPYC).", "TASK bands of the doped cell in VASP (128 atoms): 8,119 s on 32 vCPUs (AMD EPYC).", "TASK bands of the undoped cell in VASP (128 atoms): 3,160 s on 32 vCPUs (AMD EPYC).", "TASK bands of the undoped cell with carriers in a uniform background in VASP (128 atoms): 2,295 s on 32 vCPUs (AMD EPYC).", "LAK bands of the doped cell in VASP (128 atoms): 6,412 s on 32 vCPUs (Intel Xeon).", "LAK bands of the undoped cell in VASP (128 atoms): 3,393 s on 32 vCPUs (AMD EPYC).", "LAK bands of the undoped cell with carriers in a uniform background in VASP (128 atoms): 5,627 s on 32 vCPUs (AMD EPYC).", "r²SCAN stress of the doped cell in VASP (128 atoms): 7,246 s on 32 vCPUs (AMD EPYC).", "r²SCAN stress of the undoped cell in VASP (128 atoms): 2,832 s on 32 vCPUs (AMD EPYC)."]}